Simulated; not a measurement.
{"title": "HCl splitting its H–Cl bond, from starts over Hf and O, on fluorinated monoclinic HfO₂(001), with 7.6 bridging F per nm²", "sort": "an etchant's dissociation", "process": "chemical etching, by neutral molecules or atoms in a vacuum, with no ions, light or solvent", "equation": "the surface + HCl(g) → Cl (on 1 Hf) + H (on 1 O)", "notation": "A star marks an atom that is bound to the rest of the solid, a dot a dangling bond, and (g) one molecule or atom in the gas.", "surface": "fluorinated monoclinic HfO₂(001), with 7.6 bridging F per nm².", "molecules": ["HCl, hydrogen chloride"], "series": [{"series": "A molecule parts over two of the surface's atoms (the proton's relay: none; the surface: fluorinated monoclinic HfO₂(001), with 7.6 bridging F per nm²; the atoms to which its halves are drawn: Hf and O)", "what_changes": "the etchant", "here": "HCl"}, {"series": "A molecule parts over two of the surface's atoms (the etchant: HCl; the proton's relay: none; the atoms to which its halves are drawn: a cation and O)", "what_changes": "the surface and its site", "here": "fluorinated monoclinic HfO₂(001), with 7.6 bridging F per nm²; Hf and O"}], "method": {"slab": "The slab was cut from the bulk crystal, with 4 trilayers, of which the lowest is held. Water was split on it, at places that were sought with the learned potential PET-MAD and ranked in r²SCAN+rVV10, and each OH was then replaced by F. Its back has the same ending, which is held too. For this record DFT relaxed all but the 28 held atoms of the slab's 104 (Hf₃₂O₅₆F₁₆), in a periodic cell of 10.18 by 10.37 Å at 90° (1.06 nm²) that is 27.5 Å high.", "dft": "Plane-wave PAW DFT, with a cutoff of 570 eV (around which the plane waves fade out), the Γ point alone, Gaussian smearing of 0.01 eV and a dipole correction. Each gas is one molecule in a box, at the same cutoff. Structures were converged on r²SCAN+rVV10's own forces, to 0.03 eV/Å unless a doubt says otherwise, by our optimiser, in which a learned potential only chooses the next point. Each energy is then a single point with a search for lower electronic states, magnetic ones included. The values in HSE06-D3(BJ), rev-vdW-DF2, RPBE and ωB97M-V are such single points on r²SCAN+rVV10's structures, and not those methods' own minima or saddles. RPBE has no dispersion term, so can put a state that dispersion binds, as it does a large adsorbed molecule, far too high.", "search": "Paths were searched with the potential PET-MAD (PET-MAD-S 1.6, learned from r²SCAN without spin), with D3(BJ) added. From 4 choices of reacting atoms it relaxed 98 poses with the bonds half made, tried to climb from 6 of them to saddles, and drove the bonds from 10 other starts, and found 11 paths, repeats included. The choices were of these sorts: over two bonded atoms; over two atoms that aren't bonded. One of the lowest paths was then tried in DFT. A lower path, or another reaction altogether, may exist. Any barrier between the gas and the path's start wasn't searched for in DFT. Beside those counts, a second search from 24 new starts, with another learned potential, offered DFT two further paths.", "zero_point_terms": "They are harmonic, from the vibrations of 10 atoms at and around the reacting bonds, with all the others held."}, "known_errors": ["This sort of step hasn't been checked against measurements. Where 17 saddles from the same search were set against experiments, mostly for small molecules on silicon and metals, r²SCAN+rVV10's energy from the gas was off by 0.38 eV on average (70% of their mean size), and too low in 16.", "In a random 44 steps with a whole barrier, a harder search from another seed moved that by a mean 0.04 eV (3%), and lowered no highest saddle by over 0.05 eV, but in two it found only a barrier 0.3 or 0.5 eV (5 or 48%) higher. Of eight with a partial or stray path, it lowered one by 1.05 eV (75% of those barriers' mean). Of 11 with no barrier, it gave a saddle in one. ", "Energies are electronic ones, extrapolated to no smearing, with no zero-point, thermal or entropy terms and no spin–orbit coupling. They hold for this slab and coverage, and the slab's size wasn't varied for this case."], "doubts": ["Some of these results are doubtful; see the notes after them."], "reacting_bonds": {"mechanism_searched": "The molecule's Cl is drawn towards Hf, but may end elsewhere. Its H is drawn towards O, but may end elsewhere.", "site_and_mechanism": "over two bonded atoms", "bonds_to_break": ["Cl105–H106"], "pairs_that_the_search_drew_together": ["Hf89–Cl105", "O99–H106"]}, "outcome": "No barrier was found along this path. DFT followed it downhill to the reacted state. It starts 0.21 eV below the reactants apart, with the gas's nearest atom 2.6 Å from one of the surface's.", "values": [{"quantity": "barrier from the path's start to its end", "definition": "No saddle was found, in r²SCAN+rVV10. The other methods didn't test that.", "eV": {"r²SCAN+rVV10": 0.0}}, {"quantity": "reaction energy", "definition": "The energy of the path's end less that of the reactants apart. It's negative where the step releases energy. The product is the minimum in which this path ends, and may not be the lowest.", "eV": {"r²SCAN+rVV10": -1.43, "HSE06-D3(BJ)": -1.44, "rev-vdW-DF2": -1.18, "RPBE": -0.61, "ωB97M-V": -1.47}, "agreement": "The slab's 4 methods with dispersion agree on the sign, and span 0.29 eV, or 20% of r²SCAN+rVV10's value. RPBE, without dispersion, has the same sign as r²SCAN+rVV10.", "zero_point_term_to_add_eV": {"r²SCAN+rVV10": 0.14}}], "notes": ["A separate search over sites and conformers found no product of this equation alone that lies more than 0.05 eV below this path's."], "states": {"about": "All of these are r²SCAN+rVV10's, unless a key names another method. An atom's number is its place in the cell, and a bonded neighbour is any atom within about 1.3 times the sum of the covalent radii, which at a saddle can be a mere contact. Energies count from the surface before the step, with any arriving gas far away. Stiff vibrations are the harmonic ones above 1300 cm⁻¹, of the atoms around the reacting bonds alone. A slab's gap and edges are those of the whole thin slab at its k-points, surface states and underside included, so they aren't the material's own. Where a molecule has no bound empty level, its LUMO is a state of its box. The dipole is the whole cell's, and is positive where its positive end is on top.", "in_order": [{"state": "the surface before the step", "is": "a minimum", "bonded_neighbours_Å": {"Hf89": "O99 1.92, O81 2.03, O77 2.10, O75 2.16, F103 2.09, F94 2.12", "O99": "Hf89 1.92, Hf88 1.96"}, "bader_charges_e": {"Hf89": 2.72, "O99": -1.22}, "gap_eV": {"r²SCAN+rVV10": 4.79, "HSE06-D3(BJ)": 5.96}, "band_edges_from_the_vacuum_eV": {"r²SCAN+rVV10": {"highest_filled": -8.08, "lowest_empty": -3.28}, "HSE06-D3(BJ)": {"highest_filled": -8.86, "lowest_empty": -2.9}}, "dipole_e_Å": 0.01}, {"state": "the arriving gas", "is": "a molecule of HCl", "lengths_Å": {"Cl105–H106": 1.28}, "stiff_vibrations_per_cm": [2973], "bonded_neighbours_Å": {"Cl105": "H106 1.28", "H106": "Cl105 1.28"}, "bader_charges_e": {"Cl105": -0.29, "H106": 0.29}, "homo_lumo_gap_eV": {"r²SCAN+rVV10": 7.77, "HSE06-D3(BJ)": 8.29}}, {"state": "the path's start", "is": "no minimum, but the point from which DFT's free relaxation began, as the potential's search placed it", "energy_eV": -0.21, "lengths_Å": {"Cl105–H106": 1.28, "Hf89–Cl105": 4.15, "O99–H106": 2.6}}, {"state": "the path's end", "is": "a minimum", "energy_eV": -1.43, "lengths_Å": {"Cl105–H106": 2.39, "Hf89–Cl105": 2.43, "O99–H106": 0.97}, "stiff_vibrations_per_cm": [3699], "bonded_neighbours_Å": {"Hf89": "O81 2.03, O99 2.12, O77 2.20, O75 2.30, F94 2.08, F103 2.10, Cl105 2.43", "O99": "H106 0.97, Hf88 2.08, Hf89 2.12", "Cl105": "Hf89 2.43", "H106": "O99 0.97"}, "bader_charges_e": {"Hf89": 2.75, "O99": -1.28, "Cl105": -0.67, "H106": 0.63, "sum over the atoms from the gas": -0.04}, "gap_eV": {"r²SCAN+rVV10": 4.3, "HSE06-D3(BJ)": 5.31}, "dipole_e_Å": -0.13}]}, "structures": {"about": "Positions in Å of the reacting groups and the atoms that hold them, with the vacuum along +z. The minima and saddles are r²SCAN+rVV10's. The slab is periodic in its plane, so two bonded atoms may be printed a cell apart.", "the path's start": "O75 2.71 1.29 13.65; O77 3.16 -1.24 13.94; O81 5.06 1.66 14.68; Hf88 1.66 2.78 15.02; Hf89 3.71 0.27 15.29; F94 5.38 -0.96 15.77; O99 2.47 1.43 16.20; F103 2.73 -1.19 16.41; Cl105 3.95 1.12 19.35; H106 2.82 1.31 18.78", "the path's end": "O75 2.68 1.31 13.75; O77 3.21 -1.23 13.98; O81 5.05 1.63 14.62; Hf88 1.60 2.84 14.89; Hf89 3.80 0.27 15.47; F94 5.37 -1.08 15.66; O99 2.17 1.37 16.25; F103 2.68 -1.22 16.43; Cl105 4.66 0.97 17.64; H106 2.40 1.59 17.16"}, "notes_on_the_results": {"doubts": ["A form in which half of the F have changed places with O is lower by about 0.01 eV for each F."]}, "run_times": ["search for the step's paths with the learned potential PET-MAD and D3(BJ) (106 atoms): 1,170 s on 16 vCPUs (AMD EPYC).", "starts for a second search with the learned potential PET-MAD and D3(BJ) (106 atoms): 196 s on 8 vCPUs (AMD EPYC).", "searches for saddles and their ends with a learned potential, and not DFT (106 atoms): 38 s on one shared H100.", "single points on a second search's paths with the learned potential PET-MAD and D3(BJ) (106 atoms): 78 s on 4 vCPUs (AMD EPYC).", "r²SCAN+rVV10 relaxation, with the learned potential PET-MAD choosing the steps, 4 runs (104 to 106 atoms): 54 to 230 s each on 16 vCPUs (AMD EPYC, Intel Xeon).", "r²SCAN+rVV10 single point, with a search for lower electronic states, 6 runs (104 to 106 atoms): 104 to 214 s each on 16 vCPUs (AMD EPYC, Intel Xeon).", "r²SCAN+rVV10 relaxation of a molecule in the DFT code, with the learned potential PET-MAD choosing the steps (2 atoms): 14 s on 8 vCPUs (AMD EPYC).", "r²SCAN+rVV10 single point of a molecule in the DFT code, with a search for lower electronic states (2 atoms): 14 s on 8 vCPUs (AMD EPYC).", "r²SCAN+rVV10 search for saddles and their ends in the DFT code, with the learned potential PET-MAD choosing the steps (106 atoms): 292 s on 16 vCPUs (Intel Xeon).", "search for the lowest product with the learned potential PET-MAD and D3(BJ) (106 atoms): 459 s on 16 vCPUs (Intel Xeon).", "rev-vdW-DF2 single point of a molecule in the DFT code, with a search for lower electronic states (2 atoms): 11 s on 8 vCPUs (AMD EPYC).", "RPBE single point of a molecule in the DFT code, with a search for lower electronic states (2 atoms): 6 s on 8 vCPUs (AMD EPYC).", "HSE06-D3(BJ) single point of a molecule in the DFT code, with a search for lower electronic states (2 atoms): 11 s on 8 vCPUs (AMD EPYC).", "ωB97M-V single point of a molecule in the DFT code, with a search for lower electronic states (2 atoms): 27 s on 8 vCPUs (AMD EPYC).", "rev-vdW-DF2 single point, with a search for lower electronic states, 2 runs (104 to 106 atoms): 54 to 61 s each on 16 vCPUs (AMD EPYC).", "RPBE single point, with a search for lower electronic states, 2 runs (104 to 106 atoms): 49 to 50 s each on 16 vCPUs (AMD EPYC, Intel Xeon).", "HSE06-D3(BJ) single point, with a search for lower electronic states, 2 runs (104 to 106 atoms): 23 to 26 s each on one H200.", "ωB97M-V single point, with a search for lower electronic states, 2 runs (104 to 106 atoms): 38 to 47 s each on one H200.", "r²SCAN+rVV10 force constants by finite differences in the DFT code, 2 runs (104 to 106 atoms): 586 to 833 s each on 16 vCPUs (AMD EPYC).", "r²SCAN+rVV10 force constants by finite differences in the DFT code (2 atoms): 23 s on 8 vCPUs (AMD EPYC)."]}